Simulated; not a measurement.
{"property": "hyperfine couplings of a paramagnetic defect, as ESR and ENDOR would see them", "host": "wurtzite GaN", "formula": "GaN", "defect": "Mn on a site of Ga next to a vacancy of Ga", "symbol": "Mn_Ga–v_Ga", "charge": 1, "spin_S": "2", "method": "Every coupling is calculated by DFT, and not measured, in the plane-wave PAW program VASP 6.6.1 (a patched build), with the tensors as in Szász, Hornos, Marsman and Gali (Phys. Rev. B 88, 075202). Each is under its method's name: the screened hybrid HSE06; DD-PBE0, an unscreened hybrid with a share of 1/ε∞ = 0.184 of exact exchange (with ε∞ from r²SCAN in our DFT code); the meta-GGA r²SCAN; or the GGA PBEsol. With less exact exchange a trapped carrier tends to spread further. The cell has 156 sites, on r²SCAN's lattice from our DFT code, with the Γ point alone, a cutoff of 405 eV and the PAW files Ga_d_GW, Mn_pv and N. The starting structure and the spin came from an earlier search over sites, shapes and spins, in r²SCAN and HSE06 in our DFT code. HSE06 relaxed it at that spin, aiming at forces under 0.05 eV/Å. Each method was then made self-consistent at that one structure and spin, from HSE06's orbitals. To show the one k-point's error, which is probably smaller in the hybrids, PBEsol was also run on a 2×2×2 Monkhorst–Pack mesh. The contact term includes VASP's perturbative term for the core's polarisation at Mn and N, which VASP finds with a GGA's potential in every method. It leaves out the frozen core's polarisation at Ga. No zero-field splitting is given, since this method can't give one for spins on heavier atoms or on separate anions. The calculation is scalar-relativistic, with no spin–orbit coupling, and so has no g shift and no orbital term. It has no vibrations either. Nuclear spins, moments and abundances are from EasySpin's table, after Stone (IAEA INDC(NDS)-0658 and 0650).", "lab_check": "For transition-metal guests' own nuclei, the method missed its check against 28 measured couplings: HSE06's median error in a coupling's size was 39%, with 8 within 30%. DD-PBE0's was 39%, r²SCAN's 51% and PBEsol's 48%. Even the 16 d³ and d⁵ ions of V to Fe, which have little orbital moment, were all too small in size in HSE06, by 30 to 57%. The 5 d⁷ and d⁸ ions of Co, Ni and Cu, whose orbital term is left out, were all too large, by 15 to 216%. For nuclei other than transition-metal guests' own, the method passed its check against 73 measured couplings of 45 centres: HSE06's median error in a coupling's size was 7%, with 65 within 30%. DD-PBE0's was 7%, r²SCAN's 10% and PBEsol's 19%. HSE06's median error in 16 measured quadrupole couplings' sizes was 8%, and 58 of 71 centres had the point group of their source's model. Signs weren't checked, and many of the measured values were read from abstracts or from others' tables. Another 8 measured centres have no finished calculation.", "known_error": "In tests in HSE06 on a few centres, the largest coupling of the atom with the most spin changed by up to 7% in a cell twice as large (5 centres, in SiC, AlN, Si₃N₄ and HfO₂), by up to 3% with a higher cutoff and finer grids (9 centres), and by under 1% when relaxed further (10). In the first two of those tests, weaker couplings changed by up to 11% and 6%. All of those were at the Γ point. For five more centres in smaller cells of InGaZnO₄, In₂O₃ and ZnO, three of them at a mean-value point, the higher cutoff and finer grids changed none by over 4%. In narrower gaps the spin reaches further, and the errors are larger: for Se⁺ in Si, in PBEsol, 512 sites on a mesh changed the nearest Si's coupling by about 20%, and a weaker one by over a factor of two. Each PAW file was tested on a few small radicals or free ions, against all-electron X2C in PySCF in the same functional, with the coupling's operator by our own code. Each isotope below has VASP's error in a for the worst test with s-like spin, and for the worst with pure p or d spin, whose a comes from polarisation alone, where there was such a test. Those errors are percentages of the all-electron HSE06 value, and a positive one lies on the side away from zero. With p or d spin, much of r²SCAN's and PBEsol's difference from HSE06 in a is this error in the core's treatment, so b and the atoms' spins compare the functionals more fairly. The field gradients weren't tested in that way. Quadrupole couplings of B, Zn, Ga, Ge and In may be somewhat off. Searching 61 defects again, with three times the random moves, found a lower state at 7 of their 183 stable charges (4%).", "definitions": "Couplings are for H = S·A·I, with the state's whole spin S, and include the sign of the isotope's magnetic moment. The isotropic part a is the contact term. The axial part b is half of the dipolar principal value of largest size, so an axial tensor has a + 2b along its axis and a − b across it. At g = 2, 28.0 MHz splits a line by 1 mT. Vzz is the electric field gradient's principal value of largest size, and η is |Vxx − Vyy|/|Vzz|. In the methods other than HSE06, b and Vzz are from the principal values whose axes lie nearest to HSE06's. An atom's spin is the net spin, in electrons, of all the space that is nearer to it than to any other atom, so a vacancy's is shared among its neighbours. The parts by angular momentum are those within its PAW sphere, which misses much of a diffuse orbital and can take in some of a neighbour's. Places are in Å from the defect's middle. They and the axes are in the Cartesian frame of the primitive cell below. A small v is a vacancy.", "notes": ["The search's lowest state has opposed spins, whose couplings one determinant can't give, so the state with those spins parallel is given by our choice.", "Another state, with Sz = 1, was relaxed too, and in HSE06 lies 0.02 eV above this one, which is too close to tell which is the ground state. That one has opposed spins, and so is a mixture of spin states, whose own energies usually lie further apart.", "Spin lies in the d shell of Mn. Except in high-spin d⁵ and octahedral d³, the missing orbital term can change its couplings by up to a factor of three, or even their sign."], "structure_in_HSE06": {"in_words": "One Mn lies on a 4-fold site of Ga, with 4 N at 1.68 to 1.86 Å. A 4-fold site of Ga is empty, 3.18 Å from the Mn.", "atoms_as_element_x_y_z_spin": ["Mn 0.00 -0.93 -1.29 2.19", "N 0.01 -1.13 0.38 -0.12", "N -1.50 -1.80 -1.93 -0.05", "N 1.50 -1.80 -1.93 -0.05", "N 0.00 0.83 -1.90 -0.04", "N -1.65 1.89 0.66 0.13", "N 1.80 1.97 0.58 0.84", "N 0.00 0.94 3.49 0.83"]}, "spin_on_all_atoms_by_element": {"HSE06": {"Ga": 0.06, "Mn": 2.19, "N": 1.75}, "DD-PBE0": {"Ga": 0.07, "Mn": 2.04, "N": 1.89}, "r²SCAN": {"Ga": 0.07, "Mn": 1.94, "N": 2.0}, "PBEsol": {"Ga": 0.13, "Mn": 1.75, "N": 2.13}, "PBEsol on the mesh": {"Ga": 0.13, "Mn": 1.74, "N": 2.13}}, "isotopes": {"⁵⁵Mn": {"I": "5/2", "γ/2π_MHz/T": 10.529, "Q_barn": 0.33, "natural_abundance_percent": 100.0, "tests_on_radicals": {"with pure d spin": {"all_electron_a_in_HSE06_MHz": -291, "VASP's_error_percent": {"HSE06": -9, "r²SCAN": 13, "PBEsol": 0}}}}, "¹⁴N": {"I": "1", "γ/2π_MHz/T": 3.078, "Q_barn": 0.02044, "natural_abundance_percent": 99.632, "tests_on_radicals": {"with s-like spin": {"all_electron_a_in_HSE06_MHz": 127, "VASP's_error_percent": {"HSE06": 2, "r²SCAN": 13, "PBEsol": 5}}, "with pure p spin": {"all_electron_a_in_HSE06_MHz": 26.2, "VASP's_error_percent": {"HSE06": 6, "r²SCAN": 67, "PBEsol": 22}}, "VASP's_error_in_b_in_HSE06_percent": 3}}, "⁶⁹Ga": {"I": "3/2", "γ/2π_MHz/T": 10.248, "Q_barn": 0.171, "natural_abundance_percent": 60.108, "tests_on_radicals": {"with s-like spin": {"all_electron_a_in_HSE06_MHz": 1783, "VASP's_error_percent": {"HSE06": -1, "r²SCAN": -3, "PBEsol": 0}}, "with pure p spin": {"all_electron_a_in_HSE06_MHz": -310, "VASP's_error_percent": {"HSE06": 22, "r²SCAN": 31, "PBEsol": 5}}, "VASP's_error_in_b_in_HSE06_percent": -2}}}, "about_the_shells": "No symmetry was imposed on the runs. The approximate point group has those of the crystal's operations that keep the nearby atoms within 0.07 Å (0.2 Å in a flexible network, if its bonds match), and the main spins and their couplings within 15%, in HSE06 or on a mesh if one was run. Spins and tensors are averaged over it, since the supercell and its k-point often have less symmetry than the defect. Where they split like nuclei by more than that, the group found is too low. A shell is the nuclei of one element that lie about as far from the defect's middle and whose principal values match within about 5% of the largest, by symmetry or by chance. Its values are their mean, and its place, neighbours and axis are those of one of them. Only the defect's own atoms, those with the most spin and the most strongly coupled are given, and none that lies nearly as close to the defect's image in the next cell. The values are for one frozen structure, whose spin can be gathered on fewer atoms than ESR finds. A real centre that hops or tunnels between like distortions shows their average, and one on another of the host's sites may differ.", "approximate_point_group": "C1", "shells": [{"nucleus": "⁵⁵Mn", "count": 1, "role": "the defect's own and the one with the most spin in HSE06", "place_Å": "0.00 -0.93 -1.29", "neighbours": "4 N at 1.68 to 1.86 Å", "spin_on_each_atom": {"HSE06": 2.189, "DD-PBE0": 2.039, "r²SCAN": 1.935, "PBEsol": 1.746, "PBEsol on the mesh": 1.739}, "spin_in_its_sphere_in_HSE06": {"s": 0.015, "p": 0.002, "d": 2.139}, "isotropic_a_MHz": {"HSE06": -39.6, "DD-PBE0": -41.1, "r²SCAN": -30.7, "PBEsol": -41.9, "PBEsol on the mesh": -41.6}, "core's_part_of_a_in_HSE06_MHz": -134, "axial_b_MHz": {"HSE06": -18.4, "DD-PBE0": -18.0, "r²SCAN": -16.3, "PBEsol": -17.0, "PBEsol on the mesh": -17.1}, "principal_values_in_HSE06_MHz": [-76.3, -32.9, -9.51], "axis_of_b_in_HSE06": "0.00 -0.08 1.00", "quadrupole_coupling_eQVzz/h_MHz": {"HSE06": -31.1, "DD-PBE0": -29.4, "r²SCAN": -26.8, "PBEsol": -25.3, "PBEsol on the mesh": -25.5}, "η_in_HSE06": 0.88}, {"nucleus": "¹⁴N", "count": 1, "place_Å": "1.80 1.97 0.58", "from_the_nearest_atom_with_the_most_spin_Å": 3.89, "neighbours": "3 Ga at 1.93 Å", "spin_on_each_atom": {"HSE06": 0.836, "DD-PBE0": 0.797, "r²SCAN": 0.772, "PBEsol": 0.641, "PBEsol on the mesh": 0.647}, "spin_in_its_sphere_in_HSE06": {"s": 0.024, "p": 0.531}, "isotropic_a_MHz": {"HSE06": 9.27, "DD-PBE0": 8.39, "r²SCAN": 14.7, "PBEsol": 6.11, "PBEsol on the mesh": 6.14}, "core's_part_of_a_in_HSE06_MHz": -9.64, "axial_b_MHz": {"HSE06": 9.46, "DD-PBE0": 9.11, "r²SCAN": 8.92, "PBEsol": 7.2, "PBEsol on the mesh": 7.26}, "principal_values_in_HSE06_MHz": [28.2, -0.27, -0.11], "axis_of_b_in_HSE06": "0.83 0.46 -0.31", "quadrupole_coupling_eQVzz/h_MHz": {"HSE06": 4.14, "DD-PBE0": 3.85, "r²SCAN": 3.6, "PBEsol": 2.46, "PBEsol on the mesh": 2.51}, "η_in_HSE06": 0.05}, {"nucleus": "¹⁴N", "count": 1, "place_Å": "0.00 0.94 3.49", "from_the_nearest_atom_with_the_most_spin_Å": 5.13, "neighbours": "3 Ga at 1.93 Å", "spin_on_each_atom": {"HSE06": 0.827, "DD-PBE0": 0.79, "r²SCAN": 0.767, "PBEsol": 0.643, "PBEsol on the mesh": 0.651}, "spin_in_its_sphere_in_HSE06": {"s": 0.023, "p": 0.529}, "isotropic_a_MHz": {"HSE06": 9.13, "DD-PBE0": 8.28, "r²SCAN": 14.7, "PBEsol": 6.16, "PBEsol on the mesh": 6.21}, "core's_part_of_a_in_HSE06_MHz": -9.61, "axial_b_MHz": {"HSE06": 9.43, "DD-PBE0": 9.08, "r²SCAN": 8.91, "PBEsol": 7.24, "PBEsol on the mesh": 7.34}, "principal_values_in_HSE06_MHz": [28.0, -0.35, -0.24], "axis_of_b_in_HSE06": "0.02 -0.02 1.00", "quadrupole_coupling_eQVzz/h_MHz": {"HSE06": 4.09, "DD-PBE0": 3.81, "r²SCAN": 3.56, "PBEsol": 2.47, "PBEsol on the mesh": 2.54}, "η_in_HSE06": 0.02}, {"nucleus": "⁶⁹Ga", "count": 1, "place_Å": "3.22 0.90 1.32", "from_the_nearest_atom_with_the_most_spin_Å": 4.53, "neighbours": "4 N at 1.93 to 1.94 Å", "spin_on_each_atom": {"HSE06": -0.003, "DD-PBE0": -0.002, "r²SCAN": -0.004, "PBEsol": 0.001, "PBEsol on the mesh": 0.001}, "spin_in_its_sphere_in_HSE06": {"s": -0.006, "p": -0.01, "d": 0.01}, "isotropic_a_MHz": {"HSE06": -25.6, "DD-PBE0": -24.3, "r²SCAN": -25.8, "PBEsol": -20.3, "PBEsol on the mesh": -20.2}, "axial_b_MHz": {"HSE06": -0.29, "DD-PBE0": -0.34, "r²SCAN": -0.26, "PBEsol": -0.5, "PBEsol on the mesh": -0.5}, "principal_values_in_HSE06_MHz": [-26.2, -25.6, -25.1], "quadrupole_coupling_eQVzz/h_MHz": {"HSE06": 8.42, "DD-PBE0": 8.22, "r²SCAN": 7.91, "PBEsol": 7.7, "PBEsol on the mesh": 7.76}, "η_in_HSE06": 0.44}, {"nucleus": "⁶⁹Ga", "count": 1, "place_Å": "0.00 -0.94 3.88", "from_the_nearest_atom_with_the_most_spin_Å": 5.17, "neighbours": "4 N at 1.93 to 1.95 Å", "spin_on_each_atom": {"HSE06": -0.004, "DD-PBE0": -0.003, "r²SCAN": -0.005, "PBEsol": 0.0, "PBEsol on the mesh": 0.0}, "spin_in_its_sphere_in_HSE06": {"s": -0.006, "p": -0.01, "d": 0.009}, "isotropic_a_MHz": {"HSE06": -24.9, "DD-PBE0": -23.5, "r²SCAN": -25.0, "PBEsol": -19.8, "PBEsol on the mesh": -19.8}, "axial_b_MHz": {"HSE06": -0.26, "DD-PBE0": -0.32, "r²SCAN": -0.24, "PBEsol": -0.48, "PBEsol on the mesh": -0.46}, "principal_values_in_HSE06_MHz": [-25.4, -24.9, -24.4], "quadrupole_coupling_eQVzz/h_MHz": {"HSE06": 9.56, "DD-PBE0": 9.35, "r²SCAN": 9.1, "PBEsol": 8.77, "PBEsol on the mesh": 8.89}, "η_in_HSE06": 0.44}, {"nucleus": "⁶⁹Ga", "count": 1, "place_Å": "1.57 3.74 1.31", "from_the_nearest_atom_with_the_most_spin_Å": 5.57, "neighbours": "4 N at 1.92 to 1.95 Å", "spin_on_each_atom": {"HSE06": -0.005, "DD-PBE0": -0.005, "r²SCAN": -0.007, "PBEsol": -0.002, "PBEsol on the mesh": -0.002}, "spin_in_its_sphere_in_HSE06": {"s": -0.006, "p": -0.011, "d": 0.009}, "isotropic_a_MHz": {"HSE06": -24.9, "DD-PBE0": -23.6, "r²SCAN": -25.0, "PBEsol": -20.2, "PBEsol on the mesh": -19.8}, "axial_b_MHz": {"HSE06": -0.18, "DD-PBE0": -0.21, "r²SCAN": -0.11, "PBEsol": -0.32, "PBEsol on the mesh": -0.33}, "principal_values_in_HSE06_MHz": [-25.2, -24.8, -24.5], "quadrupole_coupling_eQVzz/h_MHz": {"HSE06": 11.8, "DD-PBE0": 11.6, "r²SCAN": 11.2, "PBEsol": 11.0, "PBEsol on the mesh": 10.9}, "η_in_HSE06": 0.66}, {"nucleus": "⁶⁹Ga", "count": 1, "place_Å": "1.64 1.88 3.89", "from_the_nearest_atom_with_the_most_spin_Å": 6.11, "neighbours": "4 N at 1.93 to 1.96 Å", "spin_on_each_atom": {"HSE06": -0.004, "DD-PBE0": -0.004, "r²SCAN": -0.006, "PBEsol": -0.001, "PBEsol on the mesh": -0.001}, "spin_in_its_sphere_in_HSE06": {"s": -0.006, "p": -0.01, "d": 0.009}, "isotropic_a_MHz": {"HSE06": -24.7, "DD-PBE0": -23.2, "r²SCAN": -24.5, "PBEsol": -19.4, "PBEsol on the mesh": -19.4}, "axial_b_MHz": {"HSE06": 0.26, "DD-PBE0": 0.23, "r²SCAN": 0.27, "PBEsol": 0.06, "PBEsol on the mesh": 0.34}, "principal_values_in_HSE06_MHz": [-25.2, -24.7, -24.2], "quadrupole_coupling_eQVzz/h_MHz": {"HSE06": 10.8, "DD-PBE0": 10.7, "r²SCAN": 10.5, "PBEsol": 10.3, "PBEsol on the mesh": 10.3}, "η_in_HSE06": 0.12}, {"nucleus": "⁶⁹Ga", "count": 1, "place_Å": "-1.64 1.88 3.87", "from_the_nearest_atom_with_the_most_spin_Å": 6.1, "neighbours": "4 N at 1.93 to 1.97 Å", "spin_on_each_atom": {"HSE06": -0.006, "DD-PBE0": -0.006, "r²SCAN": -0.008, "PBEsol": -0.003, "PBEsol on the mesh": -0.003}, "spin_in_its_sphere_in_HSE06": {"s": -0.005, "p": -0.011, "d": 0.008}, "isotropic_a_MHz": {"HSE06": -23.4, "DD-PBE0": -22.0, "r²SCAN": -23.2, "PBEsol": -18.9, "PBEsol on the mesh": -19.0}, "axial_b_MHz": {"HSE06": 0.19, "DD-PBE0": 0.18, "r²SCAN": 0.26, "PBEsol": 0.36, "PBEsol on the mesh": 0.34}, "principal_values_in_HSE06_MHz": [-23.6, -23.5, -23.0], "axis_of_b_in_HSE06": "0.21 -0.14 0.97", "quadrupole_coupling_eQVzz/h_MHz": {"HSE06": 14.8, "DD-PBE0": 14.5, "r²SCAN": 14.2, "PBEsol": 13.8, "PBEsol on the mesh": 13.9}, "η_in_HSE06": 0.16}], "agreement_between_methods": {"about": "Each is against HSE06. The overlap is 1 − Σ|s − s′|/Σ(|s| + |s′|) over all atoms, and is 1 where their spins are the same. The counts and the mean are over the shells above that have a principal value of 5 MHz or more in HSE06, and the mean is of the changes' sizes, in the principal value whose axis lies nearest to that of HSE06's largest.", "DD-PBE0": {"overlap_of_the_atoms'_spins": 0.95, "shells_with_the_same_sign_of_a": "8 of 8", "same_strongest_shell": true, "mean_change_in_the_largest_principal_value_percent": 5}, "r²SCAN": {"overlap_of_the_atoms'_spins": 0.91, "shells_with_the_same_sign_of_a": "8 of 8", "same_strongest_shell": true, "mean_change_in_the_largest_principal_value_percent": 6}, "PBEsol": {"overlap_of_the_atoms'_spins": 0.81, "shells_with_the_same_sign_of_a": "8 of 8", "same_strongest_shell": true, "mean_change_in_the_largest_principal_value_percent": 18}}, "host_crystal": {"space_group": "P6_3mc", "primitive_cell_Å": ["3.1839 0.0000 0.0000", "-1.5920 2.7574 0.0000", "0.0000 0.0000 5.1846"], "supercell_matrix": [[3, -1, 1], [-2, -3, 2], [1, -2, -2]], "nearest_image_Å": 12.6}, "run_times": ["a rough start in PBEsol or PBEsol+U, an HSE06 relaxation, and the couplings in HSE06 and then in the three other methods, and in PBEsol on a mesh, in VASP (155 atoms): 8,852 s on 32 vCPUs (AMD EPYC).", "a rough start in PBEsol or PBEsol+U and an HSE06 relaxation of the other state, in VASP (155 atoms): 37,123 s on 32 vCPUs (AMD EPYC)."]}